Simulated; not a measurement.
{"title": "Diffusion of Au through V₂AlC, by Al vacancies", "series": ["Au in conducting carbides, on a metal's site", "Guests in V₂AlC, on the Al site"], "method": "Plane-wave PAW DFT in our DFT code, in a neutral periodic cell of the ideal crystal, of fixed size, at 0 K, with no zero-point energy or spin–orbit coupling. The learned potential PET-OMat-S 1.0 proposed starting structures, and gives none of the values. r²SCAN relaxed them with quicker settings: a 2×2×2 k-mesh, a smearing of 0.2 eV, coarser grids, larger cores for a host's late metals, and plane waves that fade out around 390 eV. r²SCAN's energies are single points at those structures, on a 6×6×5 mesh (interpolated from a coarser one) with that cutoff at 450 eV and a search for lower electronic and magnetic states, and are extrapolated from a smearing of 0.1 eV to none. PBEsol, RPBE and optB86b-vdW gave single points on the coarse mesh, with spin only where r²SCAN has moments and with those structures stretched to each one's own lattice, and take r²SCAN's correction for the mesh.", "search": "The potential found 9 forms and tried 36 paths between them. r²SCAN then made 9 relaxations, screened the saddles that could matter by single points, and made 4 climbing-image elastic bands, from bent starts. No saddle's vibrations were calculated. The search allows one vacancy, within 5.7 Å of the guest, and at most one host atom on a wrong site, so it leaves out clusters of vacancies. This is diffusion through the perfect lattice, while in a real film grain boundaries are often much faster.", "definitions": "The migration barrier is the highest saddle of the lowest path found on which the guest can travel without end, over the defect's lowest form. The pair has to travel as a whole, so the vacancy must also get round the guest, or leave it and come back. A binding energy is positive where the two attract. The activation energies are the highest saddle over the lone guest on its site, with and without the cost of making the vacancy, and hold at low temperature while few guests are paired. But where a vacancy costs less than the binding energy, most guests on these sites are paired in equilibrium, so the one with equilibrium vacancies counts from the pair, and equals the migration barrier. Clusters aren't allowed for. A guest that prefers another sort of site has to pay that difference too. A removed host atom joins its own pure element (body-centred cubic V; face-centred cubic Al; diamond), so energies for different sites aren't for one equilibrium. A relaxation volume is by how much the defect would swell the crystal at a fixed shape (which the bulk modulus also assumes), and directions are on the conventional cell's three axes.", "known_errors": "Against measurements, the main method's activation energies with equilibrium vacancies, taken at a pure element's chemical potential or midway between the two and not at these records' narrower limits, were 51% off on average (2.25 eV, and at worst 101% too high, for Mo in MoSi₂) for 10 cases in TiC, ZrC, NbC, NiAl, MoSi₂, TiSi₂, CoSi₂ and TiN, and 9 were too high. That misses our mark for the values. The other functionals erred alike. The cell's size and the search's limits explain a part. The rest, which wasn't tested, is probably that real samples are off stoichiometry, and diffuse by clusters of defects or along boundaries. So diffusion in a real film may be many decades faster. The barrier wasn't checked apart from the other terms. In tests, a final mesh 1.6 times as dense moved 9 barriers by 0.01 eV on average (0.4% of their size, and 0.03 eV at most), and 21 vacancies' formation energies by 0.03 eV on average (1.4% of their size, and 0.13 eV at most). Cells of twice the size moved 14 barriers by 0.09 eV on average (3.0% of their size, and 0.39 eV at most), and 12 vacancies' formation energies by 0.07 eV on average (2.3% of their size, and 0.29 eV at most). VASP in our DFT code's place moved 7 barriers by 0.01 eV on average (0.3% of their size, and 0.02 eV at most), and 4 vacancies' formation energies by 0.01 eV on average (0.3% of their size, and 0.02 eV at most). The search can miss a lower path or form. Of 53 routes that a test searched again, twice as hard and with other potentials, 4 ended with a saddle or a resting form over 0.1 eV lower, and 2 with one that much higher, by up to 23% of the barrier. Binding energies are less sure in proportion. The denser mesh moved 7 of them by 0.03 eV on average (9% of their size, and 0.06 eV at most), and the larger cells moved 10 by 0.04 eV (10%, and 0.14 eV at most).", "host": {"name": "V₂AlC", "structure": "layered MAX phase", "space_group": "P6_3/mmc (194)", "r²SCAN lattice constants, Å": [2.886, 2.886, 13.119], "r²SCAN bulk modulus, GPa": 185, "supercell": "128 sites, at least 11.54 Å from their images", "formation energy, eV per atom": {"r²SCAN": -0.62, "PBEsol": -0.58, "RPBE": -0.56, "optB86b-vdW": -0.57}}, "values": {"migration barrier, eV": {"r²SCAN": 0.79, "PBEsol": 0.76, "RPBE": 0.7, "optB86b-vdW": 0.7}, "vacancy's formation energy, eV": {"against pure Al": {"r²SCAN": 2.98, "PBEsol": 2.94, "RPBE": 2.66, "optB86b-vdW": 2.86}}, "activation energy with equilibrium vacancies, eV": {"against pure Al": {"r²SCAN": 3.77, "PBEsol": 3.71, "RPBE": 3.36, "optB86b-vdW": 3.58}}, "binding energy of the lowest pair, eV": {"r²SCAN": 0.0, "PBEsol": -0.01, "RPBE": 0.0, "optB86b-vdW": -0.01}, "activation energy at a fixed concentration of vacancies, eV": {"r²SCAN": 0.79, "PBEsol": 0.77, "RPBE": 0.7, "optB86b-vdW": 0.71}, "r²SCAN binding energy of a pair 5.0 Å apart, eV": -0.07, "the path's highest hop that moves the guest": {"in which": "the guest moves 2.8 Å", "its top over the lowest pair, eV": {"r²SCAN": 0.72, "PBEsol": 0.76, "RPBE": 0.65, "optB86b-vdW": 0.69}}, "directions": "That barrier is for travel within the (0 0 1) plane or any equivalent. No way in all three dimensions was established. A vacancy that goes further than 5.7 Å from the guest wasn't tried, and might open more directions at that barrier.", "agreement": "r²SCAN, PBEsol, RPBE and optB86b-vdW put the migration barrier from 0.70 to 0.79 eV, a spread of 11% of r²SCAN's value."}, "rates": {"about": "Each is log₁₀ of a rate in s⁻¹, as ν exp(−E/kT) with that functional's energy. ν is 4.4 THz, the frequency in a sine-shaped well of the limiting hop's r²SCAN height, length and mass. That leaves out the entropy and the number of equivalent hops, which can add two or more decades, and an error of 0.1 eV is 0.75 decades at 400 °C.", "one pair's passages over the highest saddle": {"100 °C": {"r²SCAN": 2.0, "PBEsol": 2.4, "RPBE": 3.2, "optB86b-vdW": 3.2}, "400 °C": {"r²SCAN": 6.7, "PBEsol": 7.0, "RPBE": 7.4, "optB86b-vdW": 7.4}, "800 °C": {"r²SCAN": 8.9, "PBEsol": 9.1, "RPBE": 9.3, "optB86b-vdW": 9.3}}}, "the lowest form, in r²SCAN": {"form": "The guest is on a site of Al, 0.05 Å from its centre. Empty site: Al (2.8 Å from the guest).", "guest's nearest atoms' distances, Å": {"V": [2.75, 2.75, 2.77, 2.77, 2.79, 2.79], "Al": [2.76, 2.78, 2.85, 2.87, 2.89]}, "guest's moment, μB": 0.0, "relaxation volume, Å³": 2.7, "atoms around the guest (x y z from it, Å)": "V 1.41 0.81 2.21; V 1.41 0.81 -2.21; Al 1.42 -2.36 0.00; V -0.05 -1.68 2.20; V -0.05 -1.68 -2.20; Al 1.41 2.40 0.00; V -1.50 0.82 -2.20; V -1.50 0.82 2.20; Al -1.46 2.45 0.00; Al -1.46 -2.47 0.00; Al -2.89 -0.02 0.00"}, "the highest saddle, in r²SCAN": {"on a hop in which": "an atom of Al moves 2.72 Å", "that atom's nearest atoms' distances, Å": {"Al": [2.51], "V": [2.53, 2.54, 2.93, 2.93, 2.94, 2.94], "Au": [2.65]}, "guest's nearest atoms' distances, Å": {"Al": [2.65, 2.78, 2.78, 2.89, 2.89], "V": [2.78, 2.78, 2.79, 2.79, 2.79, 2.79]}, "guest's moment, μB": 0.0, "relaxation volume, Å³": 4.4, "atoms around the guest (x y z from it, Å)": "Al 2.30 1.33 0.00; V 1.36 0.79 -2.29; V 1.36 0.79 2.29; Al 1.40 -2.40 0.00; Al -1.38 2.42 0.00; V -1.51 0.80 -2.21; V -1.51 0.80 2.21; V -0.06 -1.71 2.21; V -0.06 -1.71 -2.21; Al -2.89 -0.03 0.00; Al -1.47 -2.49 0.00"}, "path": {"about": "Energies here are r²SCAN's with the quicker settings, over form A, which is the lowest with the final ones. These hops can be repeated without end, and each round advances the guest by 2.5 Å along [1 2 0] on average.", "forms": {"A": {"energy, eV": 0.0, "form": "The guest is on a site of Al, 0.05 Å from its centre. Empty site: Al (2.8 Å from the guest)."}}, "hops": [{"from": "A", "to": "A", "in which": "an atom of Al moves 2.72 Å", "top, eV": 0.79}, {"from": "A", "to": "A", "in which": "the guest moves 2.8 Å", "top, eV": 0.72}, {"from": "A", "to": "A", "in which": "an atom of Al moves 2.6 Å", "top, eV": 0.58}]}, "run_times": ["r²SCAN relaxation of the perfect supercell, in our DFT code (128 atoms): 65 s on 16 vCPUs (AMD EPYC).", "r²SCAN single points at the full cutoff, on the fine mesh with a search for lower electronic states, and on the coarse mesh, in our DFT code, 2 runs (127 to 128 atoms): 1,076 to 1,161 s each on 16 vCPUs (AMD EPYC).", "single points in PBEsol, RPBE, optB86b-vdW, in our DFT code, 2 runs (127 to 128 atoms): 137 to 190 s each on 8 vCPUs (AMD EPYC).", "relaxations of a reference crystal or molecule in each functional, in our DFT code, 10 runs (1 to 8 atoms): 5 to 43 s each on 8 vCPUs (AMD EPYC, Intel Xeon).", "a search for forms and paths with the learned potential PET-OMat-S 1.0, which only proposes structures (127 atoms): 287 s on 8 vCPUs (Intel Xeon).", "a stretch of the search for the lowest path, which is many r²SCAN relaxations and elastic bands, in our DFT code (127 atoms): 86 s on one H100.", "r²SCAN single points at the full cutoff, on the fine mesh with a search for lower electronic states, and on the coarse mesh, in our DFT code, 7 runs (127 to 128 atoms): 37 to 57 s each on one H100.", "single points in PBEsol, RPBE, optB86b-vdW, in our DFT code, 2 runs (127 to 128 atoms): 12 to 34 s each on one H100.", "a search for single sites' forms with the learned potential PET-OMat-S 1.0, which only proposes structures, 2 runs (127 to 128 atoms): 67 to 288 s each on 4 vCPUs (AMD EPYC).", "r²SCAN relaxations of one site, in our DFT code, 2 runs (127 to 128 atoms): 110 to 174 s each on 8 vCPUs (AMD EPYC, AMD EPYC 9755)."]}